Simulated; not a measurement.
{"formula": "Sr5(AsO4)3Cl", "space_group": "P6_3/m", "property": "electronic permittivity and Born charges", "method": {"name": "HSE06 perturbation theory, with the ions held, on the structure from r²SCAN", "program": "dft", "known_error": "In our tests of HSE06 on 19 crystals without moments, the electronic permittivity was typically 2% from the measured one, and at worst 35% too low."}, "notes": ["The indices and the reflectance, at normal incidence, hold well below the gap and above the vibrations, and the polarisability is by Clausius and Mossotti's relation. A single permittivity is a mean over directions, and the single index and the reflectance follow from the mean electronic permittivity. The principal indices are listed lowest first, and the birefringence is their spread.", "Tensors have x along a and y in the plane of a and b, and a Born tensor is that of the atom at its site's listed position, with a row for each direction of the field. An element's sites are numbered in the structure's order.", "The structure's stability wasn't tested in HSE06.", "The remaining notes are on the crystal's structure and ground state.", "The gap in r²SCAN is typically 20 to 30% too narrow, by our tests."], "structure": {"cell": {"a": 10.23, "c": 7.267}, "sites": [["Sr", "4f", "1/3", "2/3", 0.0023], ["Sr", "6h", 0.2519, 0.0001, 0.25], ["As", "6h", 0.4078, 0.3745, 0.25], ["O", "6h", 0.1554, 0.6658, 0.25], ["O", "6h", 0.5285, 0.1279, 0.25], ["O", "12i", 0.0948, 0.3552, 0.5638], ["Cl", "2b", 0, 0, 0]], "relaxed_in": "r²SCAN", "starting_structure": "a calculated one from the Materials Project"}, "values": {"electronic_permittivity": 2.89, "refractive_index": 1.7, "principal_refractive_indices": [1.7, 1.701, 1.701], "birefringence": 0.001, "reflectance_below_the_gap": 0.067, "electronic_polarisability_Å3_per_formula_unit": 30.4, "electronic_permittivity_tensor": [[2.89, 0, 0], [0, 2.89, 0], [0, 0, 2.89]], "born_charges_e": [{"site": "Sr1", "mean": 2.5, "tensor": [[2.48, -0.1, 0], [0.1, 2.48, 0], [0, 0, 2.56]]}, {"site": "Sr2", "mean": 2.56, "tensor": [[2.49, 0.09, 0], [0.02, 2.46, 0], [0, 0, 2.72]]}, {"site": "As", "mean": 3.23, "tensor": [[3.36, -0.13, 0], [-0.23, 3.2, 0], [0, 0, 3.12]]}, {"site": "O1", "mean": -1.8, "tensor": [[-2.46, -0.37, 0], [-0.38, -1.45, 0], [0, 0, -1.48]]}, {"site": "O2", "mean": -1.76, "tensor": [[-2.19, 0.28, 0], [0.26, -1.75, 0], [0, 0, -1.35]]}, {"site": "O3", "mean": -1.74, "tensor": [[-1.59, 0.1, 0.2], [0.14, -1.51, -0.31], [0.22, -0.28, -2.12]]}, {"site": "Cl", "mean": -1.25, "tensor": [[-1.17, 0.04, 0], [-0.04, -1.17, 0], [0, 0, -1.41]]}]}, "ground_state": {"method": "r²SCAN", "program": "dft", "energy_above_hull_meV_per_atom": 0, "magnetic_order": "none"}, "run_times": {"this_property": ["HSE06 single point (42 atoms, 2×2×2 k-mesh): 34 s on 16 vCPUs (Intel Xeon).", "HSE06 DFPT permittivity and Born charges with their ground state (42 atoms, 2×2×2 k-mesh, further k-points of its own for the field's response): 2.8 min on 32 vCPUs (Intel Xeon).", "Together these used 1.7 vCPU-hours."]}}